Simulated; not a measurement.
{"formula": "C17H11NdO11", "space_group": "P-1", "property": "band gap under pressure", "method": {"name": "r²SCAN+rVV10, from cells of slightly less and more volume with the shape and atoms relaxed, at 0 K", "program": "our DFT code", "known_error": "In our tests of r²SCAN on nine mostly stiff crystals without moments, the gap's dE/d ln V was on average 1.0 eV from the measured one and its dE/dP 7 meV per GPa, though a soft crystal's error per GPa can be many times that; none of those tests used our PAW files with 4f in the core."}, "notes": ["Its molecules, chains or layers are only weakly bound to one another, so the modulus, and any slope per GPa, is rough.", "With 4f held in the core, the band edges are those of the other electrons, and the real crystal may have a 4f level between them.", "The remaining notes are on the crystal's structure and ground state.", "Nd is calculated as trivalent, with its 4f electrons held in the core, so their moment and levels are left out. Its PAW file is pslibrary's, regenerated with an added f projector that was set by agreement with VASP.", "The gap in r²SCAN+rVV10 is usually too narrow, but the 4f levels that are left out, above all Pr's and Tb's, can really lie inside a wide gap, and make the real one narrower still."], "caution": "Some of these results are doubtful; see the notes after them.", "structure": {"cell": {"a": 8.808, "b": 8.715, "c": 12.559, "alpha": 81.83, "beta": 69.72, "gamma": 60.02}, "sites": [["Nd", "2i", 0.0831, 0.27, 0.0862], ["H", "2i", 0.0553, 0.0432, 0.348], ["H", "2i", 0.0635, 0.5384, 0.2709], ["H", "2i", 0.1367, 0.501, 0.6033], ["H", "2i", 0.16, 0.2323, 0.5621], ["H", "2i", 0.2133, 0.9043, -0.0088], ["H", "2i", 0.2695, 0.6032, 0.5169], ["H", "2i", 0.3407, 0.8744, 0.3854], ["H", "2i", 0.3892, 0.9344, 0.9462], ["H", "2i", 0.3809, 0.8289, 0.7889], ["H", "2i", 0.4537, 0.684, 0.0352], ["H", "2i", 0.4922, 0.4958, 0.6392], ["C", "2i", 0.1101, 0.9758, 0.7038], ["C", "2i", 0.153, 0.6455, 0.0606], ["C", "2i", 0.183, 0.5569, 0.2506], ["C", "2i", 0.2482, 0.6144, 0.1444], ["C", "2i", 0.2465, 0.4893, 0.525], ["C", "2i", 0.2583, 0.024, 0.6767], ["C", "2i", 0.2644, 0.1591, 0.6035], ["C", "2i", 0.2696, 0.5261, 0.3312], ["C", "2i", 0.3313, 0.3924, 0.8381], ["C", "2i", 0.3241, 0.1323, 0.2319], ["C", "2i", 0.3912, 0.93, 0.7307], ["C", "2i", 0.4001, 0.6411, 0.1178], ["C", "2i", 0.4059, 0.1987, 0.5865], ["C", "2i", 0.4294, 0.54, 0.3029], ["C", "2i", 0.4523, 0.9046, 0.3673], ["C", "2i", 0.4616, 0.0367, 0.2934], ["C", "2i", 0.492, 0.6001, 0.1965], ["O", "2i", 0.0316, 0.0065, 0.6247], ["O", "2i", 0.0674, 0.9086, 0.7939], ["O", "2i", 0.0728, 0.5563, 0.0656], ["O", "2i", 0.1474, 0.7596, 0.9862], ["O", "2i", 0.1578, 0.1638, 0.2775], ["O", "2i", 0.1888, 0.4811, 0.4357], ["O", "2i", 0.2087, 0.5073, 0.796], ["O", "2i", 0.2582, 0.9874, -0.0067], ["O", "2i", 0.3148, 0.2799, 0.9085], ["O", "2i", 0.3764, 0.1802, 0.1319], ["O", "2i", 0.416, 0.3385, 0.5252]], "relaxed_in": "r²SCAN+rVV10", "starting_structure": "a measured one from the Crystallography Open Database"}, "values": {"gap_slope_with_pressure_meV_per_GPa": -58.4, "gap_slope_with_log_volume_eV": 0.89, "least_direct_gap_slope_with_log_volume_eV": 0.65, "hydrostatic_bulk_modulus_GPa": 15.2}, "ground_state": {"method": "r²SCAN+rVV10", "program": "our DFT code", "energy_above_hull_meV_per_atom": 184, "band_gap_eV": 3.21, "magnetic_order_without_4f_moments": "none"}, "notes_on_the_results": {"notes": ["With 2% less and more volume (steps of 0.02 in ln V), and the shape and atoms relaxed, the pressure changes by +0.35 and −0.25 GPa, which is a bulk modulus of 15.2 GPa. Each 1% of volume changes a by −0.04%, b by 0.54% and c by 0.15%, and the angles too.", "The r²SCAN+rVV10 gap changes by −21 meV when squeezed and by +15 meV when stretched, so dE/d ln V is 0.89 eV and dE/dP is −58.4 meV per GPa.", "The least direct gap changes by −14 meV when squeezed and by +12 meV when stretched, so its dE/d ln V is 0.65 eV and its dE/dP is −43.1 meV per GPa.", "A slope of under 1 eV in the volume is within the method's error, so even its sign is unsure."]}, "run_times": {"this_property": ["Our DFT code, r²SCAN+rVV10 relaxation in a fixed cell, 9 runs (80 atoms, 75 k-points): from 68 s (1 step) to 5.8 min (10 steps) on 16 vCPUs (Intel Xeon), summing to 35 min.", "Our DFT code, r²SCAN+rVV10 single point with band energies, 3 runs (80 atoms, 12 k-points, bands at 24 k-points): 20 to 29 s each on 16 vCPUs, summing to 72 s.", "Together these used 9.6 vCPU-hours."]}}